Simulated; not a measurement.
{"formula": "RbCa2Cl5", "space_group": "Immm", "property": "relaxed structure and formation energy", "method": {"name": "r²SCAN+rVV10", "program": "dft"}, "notes": ["A learned potential took the relaxation's first steps, and DFT finished it. No distortion of lower symmetry was looked for, except any that an order of spins or orbitals brings, so the crystal may be unstable against one.", "The hull is built from a list of measured and predicted phases of these elements, in the same method. Most of those were relaxed by a learned potential and then loosely by DFT, which in a few left the potential's cell as it was.", "A label such as Cl1 counts that element's sites, in the structure's order.", "The formation energy is relative to bcc Rb, fcc Ca and Cl₂ molecules.", "Our list of phases has no other structure of this formula, so none was compared.", "The gap of a halide in r²SCAN+rVV10 is typically 25 to 35% too narrow, by our tests."], "structure": {"cell": {"a": 4.18, "b": 6.97, "c": 14.549}, "sites": [["Rb", "2a", 0, 0, 0], ["Ca", "4j", 0.5, 0, 0.3156], ["Cl", "2d", 0.5, 0, 0.5], ["Cl", "8l", 0, 0.2612, 0.3436]], "relaxed_in": "r²SCAN+rVV10", "before_relaxation": {"source": "a calculated one from the Alexandria database", "space_group": "Immm", "cell": {"a": 4.295, "b": 7.054, "c": 14.85}, "sites": [["Rb", "2a", 0, 0, 0], ["Ca", "4j", 0.5, 0, 0.3163], ["Cl", "2d", 0.5, 0, 0.5], ["Cl", "8l", 0, 0.2584, 0.3412]]}}, "values": {"formation_energy_eV_per_atom": -2.686, "energy_above_hull_meV_per_atom": 20, "cohesive_energy_eV_per_atom": 4.16, "band_gap_eV": 5.23, "gap_is_direct": false, "least_direct_gap_eV": 5.33, "density_g_per_cm3": 2.69, "volume_Å3_per_atom": 26.49, "magnetic_order": "none", "dimensions_of_bonding": 3, "is_polar": false, "nearest_neighbours_Å": {"Ca–Cl": 2.68, "Rb–Cl": 3.48}, "neighbours": {"Rb": "10 Cl (2 at 3.48 and 8 at 3.51 Å)", "Ca": "7 Cl (1 at 2.68, 4 at 2.80 and 2 at 2.85 Å)", "Cl1": "2 Ca at 2.68 Å (180° apart) and 2 Rb at 3.48 Å", "Cl2": "3 Ca (2 at 2.80 and 1 at 2.85 Å) and 2 Rb at 3.51 Å"}, "lowest_mixture_of_other_formulas": [{"formula": "RbCaCl3", "space_group": "Pnma", "share_of_atoms": 0.625, "formation_energy_eV_per_atom": -2.646, "structure_is_from": "Alexandria"}, {"formula": "CaCl2", "space_group": "Pbca", "share_of_atoms": 0.375, "formation_energy_eV_per_atom": -2.808, "structure_is_by_analogy": true}], "energy_above_that_mixture_meV_per_atom": 20}, "notes_on_the_results": {"notes": ["Through its 7 Cl, Ca shares edges with 6 Ca, and a corner with 1 Ca. That count leaves out Rb.", "The CaCl₂ in the mixture lies 10 meV per atom below a measured form, which is in space group Pnnm (COD 1011280).", "The relaxed crystal is itself among the listed phases, one from Alexandria.", "No moments survive from a start with parallel spins.", "The band gap is indirect, from Γ to the zone-boundary point k = (0, 0, 1). The least direct gap lies at the zone-boundary point k = (0, 0, 1). Here k is in the reciprocal axes of the conventional cell."], "on_the_method": {"known_error": "On compounds with a large volume per atom in our tests, it missed measured formation enthalpies by 0.06 eV per atom and volumes by 1.7% on average. Its competing phases and elements may have used any of our builds. Put on one zero, their energies agreed within 0.13 meV per atom in nine of ten, but about one magnetic run in fifty ended in another state."}}, "run_times": {"relaxation_and_ground_state": ["The learned potential PET-MAD, first guess at the structure, which DFT may not use (8 atoms): 13 s on 4 vCPUs (Intel Xeon).", "r²SCAN+rVV10 single point, 2 runs (8 atoms): 15 s (48 k-points, spin-polarised) and 17 s (192 k-points) on 4 vCPUs (Intel Xeon).", "r²SCAN+rVV10 relaxation (8 atoms, 48 k-points, 5 steps): 12 s on 4 vCPUs (Intel Xeon).", "r²SCAN+rVV10 single point with band energies, 2 runs (8 atoms, 48 k-points): 11 s (bands at 16 k-points) and 19 s (bands at 63 k-points) on 4 vCPUs (Intel Xeon).", "Together these used 5.8 vCPU-minutes."]}}